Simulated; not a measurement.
{"formula": "LaCu", "space_group": "Pm-3m", "property": "plasma frequency and Fermi velocity", "method": {"name": "r²SCAN", "program": "The DFT code and BoltzTraP2 26.3.1", "known_error": "In our tests on 28 metals, its plasma frequencies missed the measured ones by 13% in the median and were mostly too high, most of all in the magnets Fe and FeSn, at 1.7 and 2.6 times the measured."}, "notes": ["BoltzTraP2 interpolated the bands from 168 irreducible k-points. The sums over the Fermi surface are at 300 K, without spin–orbit coupling. The plasma frequency is Drude's, unscreened. All electrons are taken to have one mean free path λ, which isn't calculated. Correlations that make electrons heavier are left out."], "caution": "The crystal's structure or ground state is in some doubt; see the notes after the results.", "values": {"plasma_frequency_eV": 5.56, "rms_fermi_velocity_1e5_m_per_s": 6.56, "resistivity_times_mean_free_path_1e-16_ohm_m2": 10.5}, "structure": {"cell": {"a": 3.649}, "sites": [["La", "1a", 0, 0, 0], ["Cu", "1b", 0.5, 0.5, 0.5]], "relaxed_in": "r²SCAN", "starting_structure": "a calculated one from the Alexandria database"}, "ground_state": {"method": "r²SCAN", "program": "dft", "energy_above_hull_meV_per_atom": 52, "magnetic_order": "none"}, "notes_on_the_results": {"notes": ["On their own k-mesh, these sums have 0.67 states per eV and atom at the Fermi level.", "The remaining notes are on the crystal's structure and ground state.", "The crystal lies 52 meV per atom above another structure of this formula, one from the Materials Project in space group Pnma."]}, "run_times": {"this_property": ["r²SCAN single point with band energies, 3 runs (2 atoms, 11×11×11 k-mesh): from 7 s (bands at 70 k-points) to 26 s (bands at 320 k-points) on 4 vCPUs (Intel Xeon), summing to 41 s.", "BoltzTraP2, band interpolation and Boltzmann transport, 2 runs (2 atoms, 3 bands): 8 s (70 irreducible k-points) and 11 s (168 irreducible k-points) on 4 vCPUs (AMD EPYC).", "Together these used 4.0 vCPU-minutes."]}}